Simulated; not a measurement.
{"formula": "KSn2I5", "space_group": "I4/mcm", "property": "electric field gradients and quadrupole couplings", "method": {"name": "r²SCAN+rVV10", "program": "dft", "known_error": "In our tests on 74 crystals, 83 quadrupole couplings of various elements lay typically 10% from the measured ones, and within 25% four times in five, though small ones can be far off."}, "notes": ["The gradients are for atoms at rest. Vzz is the tensor's principal value of largest size. A coupling is the size of eQVzz/h, for the isotope's tabulated quadrupole moment Q (Stone, IAEA, INDC(NDS)-0833, 2021). A site's number counts its element's sites in the structure's order.", "Spin–orbit coupling is left out, which can move the gradients at and beside Sn and I. In our tests it moved some heavy elements' by next to nothing, and Bi's in Bi₂Se₃ by over half.", "The remaining notes are on the crystal's structure and ground state.", "The gap of a halide in r²SCAN+rVV10 is typically 25 to 35% too narrow, by our tests.", "With spin–orbit coupling a gap in r²SCAN+rVV10 is usually too narrow, so it needn't be nearer the real one than the gap without."], "values": {"sites": {"K": {"Vzz_1e21_V_per_m2": 0.33, "asymmetry": 0.0, "isotope": "39K", "quadrupole_coupling_size_MHz": 0.481, "highest_NQR_line_MHz": 0.241}, "Sn": {"Vzz_1e21_V_per_m2": 11.1, "asymmetry": 0.54}, "I1": {"Vzz_1e21_V_per_m2": -34.6, "asymmetry": 0.0, "Vzz_axis": "along c", "isotope": "127I", "quadrupole_coupling_size_MHz": 576, "highest_NQR_line_MHz": 173}, "I2": {"Vzz_1e21_V_per_m2": 27.7, "asymmetry": 0.11, "Vzz_axis": "towards a neighbouring Sn", "isotope": "127I", "quadrupole_coupling_size_MHz": 460, "highest_NQR_line_MHz": 138}}}, "structure": {"cell": {"a": 8.832, "c": 15.467}, "sites": [["K", "4a", 0, 0, 0.25], ["Sn", "8h", 0.1759, 0.6759, 0], ["I", "4c", 0, 0, 0], ["I", "16l", 0.1588, 0.6588, 0.3603]], "relaxed_in": "r²SCAN+rVV10", "starting_structure": "a calculated one from the Materials Project"}, "ground_state": {"method": "r²SCAN+rVV10", "program": "dft", "energy_above_hull_meV_per_atom": 4, "magnetic_order": "none"}, "notes_on_the_results": {"notes": ["By Löwdin's projections, I1's p orbital along the axis of Vzz holds 1.94 electrons, and the two across it 1.66 each on average; I2's p orbital along the axis of Vzz holds 1.62 electrons, and the two across it 1.86 each on average. These counts move charge from anions to cations, so they compare only between sites with like neighbours, and to about 0.03 electron. In our tests such counts followed large changes of a gradient, but not always those of about 10%."]}, "run_times": {"this_property": ["r²SCAN+rVV10 single point with electric field gradients (16 atoms, 75 k-points): 34 s on 4 vCPUs (AMD EPYC).", "r²SCAN+rVV10 single point (16 atoms, 75 k-points): 50 s on 4 vCPUs (AMD EPYC).", "Together these used 5.6 vCPU-minutes."]}}